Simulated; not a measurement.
{"formula": "Cs3Tb2DyS6", "space_group": "C2/m", "property": "point defect", "of": {"defect": "Zr on Dy's site"}, "method": {"name": "HSE06 supercell at one k-point, with the atoms held where r²SCAN+rVV10 left them after a search in PBEsol, and corrected for its size", "program": "VASP 6.6.1, with our DFT code for the band gap and the permittivities, and pydefect 0.10.1 for the correction"}, "notes": ["Charges from +1 to −3 were calculated, in a supercell of 48 atoms whose images lie 11.7 Å apart. There, at one mean-value k-point, away from Γ, VASP relaxed 18 defect structures with PBEsol, and then, with r²SCAN+rVV10, the best at each charge that the defect held. A relaxation stops, often at its first step in the second functional, once it is predicted to gain under 4 meV more in the first or 8 meV in the second, and that gain is counted. One that runs out of steps may have up to 50 meV left. The size correction (after Kumagai and Oba) uses a static permittivity of 8.8 to 13.4 by axis.", "Where Zr has a partly filled d or f shell, its levels are less sure, since its structures and spins come from semilocal functionals, and a hybrid too can misplace such a shell.", "Only the nearest neighbours are listed, so longer bonds may be left out.", "The remaining notes are on the crystal's structure and ground state.", "Tb and Dy are calculated as trivalent, with their 4f electrons held in the core, so those moments and levels are left out. Their PAW files are pslibrary's, regenerated with an added f projector that was set by agreement with VASP.", "The gap in r²SCAN+rVV10 is usually too narrow, but the 4f levels that are left out, above all Pr's and Tb's, can really lie inside a wide gap, and make the real one narrower still."], "caution": "Some of these results are doubtful; see the notes after them.", "values": {"host_band_gap_eV": 2.99, "stable_charges": [1, 0], "further_charges_may_be_stable": true, "transition_levels": [{"charges": "+1/0", "above_valence_band_eV": null, "below_conduction_band_eV": null}]}, "structure": {"cell": {"a": 7.043, "b": 12.2, "c": 8.36, "beta": 106.31}, "sites": [["Cs", "2a", 0, 0, 0], ["Cs", "4g", 0, 0.3331, 0], ["Tb", "4h", 0, 0.1666, 0.5], ["Dy", "2d", 0, 0.5, 0.5], ["S", "4i", 0.2291, 0, 0.6835], ["S", "8j", 0.2271, 0.334, 0.6833]], "relaxed_in": "r²SCAN+rVV10", "starting_structure": "a calculated one from the Alexandria database"}, "ground_state": {"method": "r²SCAN+rVV10", "program": "our DFT code", "energy_above_hull_meV_per_atom": 3, "magnetic_order_without_4f_moments": "none"}, "notes_on_the_results": {"notes": ["VASP then ran HSE06 on four of the defect's structures and on the perfect cell, with the atoms held. Those are the states that were stable in r²SCAN or might become so, with any other spin that lay lowest in PBEsol but that neither of the two could hold, and the hybrid hasn't tested any other charge. The valence-band top is the perfect cell's highest level, moved by r²SCAN's step from its k-point to the true top, and the gap of 3.0 eV is HSE06's by our DFT code. The 4f electrons of Tb and Dy are held in the core, so any band edge, level or trapping that they would bring is left out.", "As the Fermi level rises through the gap, the defect's charge goes from +1 to 0. (+1/0) isn't settled: at a charge of 0, the study in r²SCAN, with self-interaction taken out, traps its electron, and the hybrid binds it less than that study does, and by under 0.6 eV if at all, on a structure from that study. Whatever that state's energy, the charges +1 and −1 cross 2.94 eV above the valence-band top and 0.05 eV below the conduction-band bottom, so the donor level is at least that deep. It isn't known whether the defect can turn negative.", "Counting from the valence-band top, the study from r²SCAN+rVV10's energies, in the same gap, has (+1/0) at 2.50 eV. That study's energy at a charge of 0 isn't plain r²SCAN's, whose self-interaction tends to spread a carrier. The trapped electron's energy is taken from its orbital, as calculated in the same structure without that carrier.", "At a charge of +1, it has 6 S at 2.62 Å, where Dy had 6 S at 2.76 Å.", "With self-interaction taken out, the study in r²SCAN traps an electron 0.49 eV from the conduction-band bottom, at a charge of 0. Methods can differ by half an eV or more on such a carrier, even on one structure.", "These further numbers aren't settled. A state at a charge of 0 isn't counted, since a carrier is bound less than in r²SCAN with its self-interaction taken out. If it is counted, then by HSE06's own states, at +1, 0 and −1, (+1/0) lies 0.30 eV below the conduction-band bottom.", "No starting structure put a second electron into the first one's distortion, so a state with two may lie lower than any here, which would deepen its level or add one.", "HSE06 often makes so wide a gap too narrow, by a few tenths of an eV or, in the widest, by over 2 eV, so levels may lie further from one edge or both than is given, and one just inside the true gap may be missed."], "on_the_method": {"known_error": "Twenty donors' levels were 0.13 eV from measured ones on average, but the eight deeper than 0.1 eV were 0.3 off and the worst 1.2."}}, "run_times": {"this_property": ["Our DFT code, r²SCAN single point, 2 runs (12 atoms): 14 s (30 k-points) and 31 s (108 k-points) on 4 vCPUs (Intel Xeon).", "Our DFT code, r²SCAN single point with band energies, 2 runs (12 atoms, 30 k-points): 10 s (bands at 51 k-points) and 17 s (bands at 77 k-points) on 16 vCPUs (Intel Xeon).", "Our DFT code, r²SCAN single point with band energies, 2 runs (12 atoms): 23 s (4×4×4 k-mesh, bands at 4 k-points) and 28 s (30 k-points, bands at 36 k-points) on 4 vCPUs (Intel Xeon).", "Our DFT code, HSE06 single point with band energies (12 atoms, 30 k-points, bands at 3 k-points): 3.1 min on 16 vCPUs (Intel Xeon).", "Our DFT code, r²SCAN DFPT Γ-point phonons, permittivity and Born charges with their ground state (12 atoms, 48 k-points, 4×4×4 k-mesh for the field's response in a reduced basis, 288-point k-mesh for the sum of the electric susceptibility): 9.8 min on 16 vCPUs (Intel Xeon).", "pydefect, finite-size charge corrections, 28 runs: 1 to 2 s each on 4 vCPUs (AMD EPYC), summing to 33 s.", "Its runs, timed or not, include those on the perfect crystal, and the semilocal search for the defect's structures."]}}